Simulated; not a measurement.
{"formula": "Tl3Mg2SnCl9", "space_group": "P-3m1", "property": "spin–orbit splittings at the band edges", "method": {"name": "r²SCAN with spin–orbit coupling", "program": "dft", "known_error": "In our tests on 11 semiconductors with no atom heavier than tellurium, r²SCAN's split-off energies were typically 5% under the measured ones (in Carrier and Wei, arXiv:cond-mat/0403409), while its gaps are usually too narrow, and its spin splittings have had only one test against measurement (Sakano et al., arXiv:1205.3005)."}, "notes": ["The bands, and so the gap, were made self-consistent with spin–orbit coupling, with no atom moved.", "The crystal has an inversion, which with time reversal keeps every level twofold, so no band's spins are split.", "The remaining notes are on the crystal's structure and ground state.", "Without spin–orbit coupling, the gap in r²SCAN+rVV10 of a halide of Tl or Pb is typically about 10% too narrow.", "With spin–orbit coupling a gap in r²SCAN+rVV10 is usually too narrow, so it needn't be nearer the real one than the gap without."], "structure": {"cell": {"a": 7.138, "c": 9.164}, "sites": [["Tl", "1a", 0, 0, 0], ["Tl", "2d", "1/3", "2/3", 0.2919], ["Mg", "2d", "1/3", "2/3", 0.8432], ["Sn", "1b", 0, 0, 0.5], ["Cl", "3e", 0.5, 0, 0], ["Cl", "6i", 0.171, 0.829, 0.6923]], "relaxed_in": "r²SCAN+rVV10", "starting_structure": "a calculated one from the Alexandria database"}, "values": {"r²SCAN_gap_without_the_coupling_eV": 3.34, "r²SCAN_gap_with_the_coupling_eV": 2.98, "valence_top_at": "K", "conduction_bottom_at": "L", "valence_spin_splitting_meV": 0, "valence_spin_splitting_coefficient_α_eV_Å": 0, "conduction_spin_splitting_meV": 0, "conduction_spin_splitting_coefficient_α_eV_Å": 0}, "ground_state": {"method": "r²SCAN+rVV10", "program": "dft", "energy_above_hull_meV_per_atom": 54, "magnetic_order": "none"}, "notes_on_the_results": {"notes": ["Without the coupling, neither edge is a threefold level that lies clear of the other bands, so no split-off energy is given."]}, "run_times": {"this_property": ["r²SCAN single point, 2 runs (15 atoms): 10 s (36 k-points) and 21 s (108 k-points) on 4 vCPUs (Intel Xeon).", "r²SCAN single point with band energies, 2 runs (15 atoms, 36 k-points): 14 s (bands at 8 k-points) and 27 s (bands at 26 k-points) on 4 vCPUs (Intel Xeon).", "r²SCAN+SOC single point with band energies (15 atoms, 36 k-points, with a search for the band edges over many further k-points): 17 s on 16 vCPUs (Intel Xeon).", "Together these used 9.3 vCPU-minutes."]}}